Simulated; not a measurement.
{"material": "amorphous In₅₀Ga₃₀Ge₂₀ oxide", "nominal_atomic_percent": {"Ga": 11.54, "Ge": 7.69, "In": 19.23, "O": 61.54}, "how_its_cells_were_made": "The learned potential PET-MAD-S 1.6 cooled 6 melts of about 100 atoms (starting temperature 3300 to 4000 K) at 73 to 88 K/ps, with its pressure corrected to DFT's, to 45% of their starting temperature, and then to 300 K in a few ps. VASP, in r²SCAN+rVV10 without spin, then relaxed each glass's atoms and volume at 0 K. Springs kept the hot anions from pairing. So fast a quench leaves more disorder than a real glass has, and the composition may really crystallise or unmix.", "cells": 6, "density": {"method": "The volume that VASP's r²SCAN+rVV10 gave after the learned potential's quench.", "known_error": "It was 4% from the measured density (root mean square) in 45 oxide glasses and dense films.", "g_per_cm3": 5.97}, "thermal_conductivity": {"method": "Calculated by the harmonic theory of Allen and Feldman, in r²SCAN+rVV10 without spin, by our plane-wave PAW DFT code. That relaxed each cell's atoms again at its volume, to 0.003 eV/Å, and found its force constants by perturbation theory, at 500 eV and Γ. They were interpolated to 4×4×4 wavevectors, with the long-ranged forces of the Born charges. A mode's diffusivity sums its couplings to the others by the heat flux, and we gave that sum's delta function a Gaussian's standard deviation of 1 to 1.1 meV, which is four spacings of the lower half of the modes. The modes have Bose–Einstein statistics, and the structure is frozen at every temperature. Anharmonicity, the long free paths of sound waves, any electrons' heat and a film's interfaces are left out.", "known_error": "It usually reads low, and it failed its check on films. For about 55 bulk oxide glasses at room temperature, it gave a median 0.8 of the measured value, and 0.65 to 1.1 for eight in ten. About a quarter of those were measured as diffusivities, which we multiplied by our own heat capacities. For 19 oxide and nitride films the median was 0.8 too, but that range was 0.5 to 1.6, and it predicted the changes between one laboratory's films no better than assuming none. In–Zn and In–Ga–Zn oxides read 0.45 to 0.75, and no oxide of Hf or Zr could be checked. Other temperatures are nearly unchecked, and the cold values can be much lower still, as Si₃N₄'s was at 100 K.", "numerical_tests": "In tests on three to fourteen oxide cells each, other k-points, a higher cutoff or HSE06 moved the value at 300 K by under 2%. Twice the atoms moved Al₂O₃'s by 2%, and SiO₂'s by −1 ± 8%. VASP's force constants, with our own sum, agreed within 3% in two cells.", "at_300_k_w_per_m_k": 0.755, "its_standard_error_over_the_cells": 0.02, "by_cell_at_300_k_w_per_m_k": {"1": 0.719, "2": 0.787, "3": 0.786, "4": 0.713, "5": 0.795, "6": 0.733}, "thermal_diffusivity_at_300_k_mm2_per_s": 0.305, "by_temperature_w_per_m_k": {"100 K": 0.431, "150 K": 0.563, "200 K": 0.652, "250 K": 0.713, "300 K": 0.755, "400 K": 0.808, "500 K": 0.837, "600 K": 0.854}}, "minimum_thermal_conductivity": {"method": "Cahill and Pohl's formula, for comparison, with the speeds of sound from Voigt's averages of VASP's r²SCAN+rVV10 elastic constants. For those a learned potential proposed how the ions follow a strain.", "known_error": "For about 75 oxides and nitrides, the value at 300 K was a median 1.0 times the measured one, and 0.7 to 1.6 for eight in ten. Such cells' Young's moduli average about a fifth under the measured ones, so the speeds are probably a tenth low.", "longitudinal_and_transverse_speeds_km_per_s": [4.99, 2.52], "at_300_k_w_per_m_k": 0.92, "at_high_temperature_w_per_m_k": 1.0}, "thermodynamics": {"method": "Our harmonic sums over the same r²SCAN+rVV10 modes of our DFT code, at constant volume.", "known_error": "They weren't checked against measurements. They leave out anharmonicity, expansion, the glass transition and the configurational entropy.", "heat_capacity_j_per_g_k": {"100 K": 0.181, "150 K": 0.265, "200 K": 0.33, "250 K": 0.378, "300 K": 0.415, "400 K": 0.461, "500 K": 0.488, "600 K": 0.505}, "vibrational_entropy_at_300_k_j_per_k_and_mole_of_atoms": 20.6, "zero_point_energy_mev_per_atom": 67.6}, "vibrations": {"method": "Our sums over the same harmonic r²SCAN+rVV10 modes and Allen–Feldman diffusivities of our DFT code, with the cells pooled. A participation ratio is 1 where all atoms share a mode's energy equally.", "known_error": "They weren't checked against measurements. In four cells of various glasses, VASP's wavenumbers agreed within about 5 cm⁻¹ (root mean square). So small a cell describes the lowest band poorly, and overstates a localised mode's participation ratio.", "columns": ["per cent of the modes", "their mean diffusivity in mm²/s", "per cent of the conductivity at 300 K", "their mean participation ratio at Γ", "per cent of the infrared intensity at Γ, by the Born charges of every cell"], "by_wavenumber_per_cm": {"0 to 50": [1.9, 0.781, 6.5, 0.19, 0.2], "50 to 100": [8.3, 0.495, 17.5, 0.27, 1.1], "100 to 150": [10.7, 0.424, 19.0, 0.33, 2.2], "150 to 200": [9.5, 0.368, 14.2, 0.38, 3.4], "200 to 250": [8.9, 0.293, 10.2, 0.39, 5.4], "250 to 300": [7.9, 0.23, 6.8, 0.38, 6.0], "300 to 350": [6.8, 0.204, 4.9, 0.33, 7.9], "350 to 400": [5.8, 0.196, 3.8, 0.28, 9.2], "400 to 450": [5.7, 0.21, 3.7, 0.25, 12.3], "450 to 500": [5.6, 0.222, 3.6, 0.24, 11.2], "500 to 550": [5.4, 0.221, 3.2, 0.22, 9.1], "550 to 600": [5.0, 0.191, 2.3, 0.2, 7.0], "600 to 650": [4.2, 0.168, 1.5, 0.16, 6.5], "650 to 700": [4.2, 0.147, 1.2, 0.14, 6.1], "700 to 750": [4.0, 0.137, 0.9, 0.12, 5.7], "750 to 800": [3.3, 0.098, 0.5, 0.09, 3.3], "800 to 850": [1.8, 0.046, 0.1, 0.04, 1.8], "850 to 900": [0.8, 0.031, 0.0, 0.03, 1.1], "900 to 950": [0.1, 0.024, 0.0, 0.01, 0.5]}}, "dielectric_response": {"method": "Perturbation theory in r²SCAN+rVV10 by our DFT code, on a shifted 2×2×2 mesh, with the ions' part from the harmonic modes at Γ. One soft mode can dominate that part in a cell, so these are medians over every cell.", "known_error": "These weren't themselves checked against measurements. In 356 oxide cells both constants were a median 2% above those of a method in VASP, whose static constant erred by about 25% against measured oxides. That one was 1.6 to 1.8 times too high for five of nine films with much La or Zr, and only 0.4 to 0.6 of the four highest measured constants, those of Nb₂O₅, SrTa₂O₆, LaLuO₃ and a bismuth borate.", "electronic_dielectric_constant": 3.97, "static_dielectric_constant": 13.6, "mean_born_charges_e": {"Ga": 2.99, "Ge": 3.51, "In": 3.28, "O": -2.03}}, "run_times": ["r²SCAN+rVV10 relaxation, perturbation theory with a field and Allen–Feldman sums in our DFT code, 6 runs (99 to 101 atoms): 566 to 822 s each on 16 vCPUs (AMD EPYC)."]}